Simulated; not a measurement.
{"formula": "PdGeS", "space_group": "Pca2_1", "property": "lattice thermal conductivity", "of": {"temperature_K": 600}, "method": {"name": "the phonons' Boltzmann equation with three-phonon, four-phonon and isotope scattering, and wave-like tunnelling between branches, on forces from r²SCAN", "program": "The DFT code, phono3py 4.13 and FourPhonon 1.3, with our own scripts for the force constants", "known_error": "In our test of r²SCAN near 300 K on 44 crystals that are bonded in three dimensions, it lay typically 13% above single crystals' measured values and 50% above polycrystals', and one in ten was off by a factor of 2."}, "notes": ["The crystal is taken as perfectly ordered, and any mixing of its elements on one kind of site, as in a solid solution, would usually lower the conductivity, and greatly if their masses differ widely.", "The conductivity is a mean over directions, for the perfect lattice as it is at 0 K, whether or not that survives to this temperature.", "The force constants were fitted to the forces in 118 randomly displaced supercells, with Born charges found by perturbation theory with r²SCAN.", "The strongest bonds set the cubic forces' share, which says little of a loosely held atom.", "The carriers' medians are weighted by the heat that each mode carries, and that of the free path needn't be the product of the other two. These medians follow whichever modes still carry the heat, so more scattering can raise them.", "Branches are counted from the lowest at each wavevector.", "The phonons' mesh has 729 wavevectors, and a listed mode's share of the heat is that of all its equivalent wavevectors together. The modes nearest Γ also stand for the longer waves that the mesh misses, so their shares, and those of the lowest frequencies, depend on the mesh.", "Tunnelling between branches is in the conductivity, and is left out of the shares of the heat and of the medians.", "The grains' walls are taken to scatter every phonon. The values by axis within one grain include tunnelling.", "Wavevectors q are in the reciprocal axes of the conventional cell."], "caution": "The crystal's structure or ground state is in some doubt; see the notes after the results.", "structure": {"cell": {"a": 5.909, "b": 5.969, "c": 5.872}, "sites": [["Pd", "4a", 0.0041, 0.2496, 0], ["Ge", "4a", 0.1089, 0.367, 0.3905], ["S", "4a", 0.1153, 0.8616, 0.1113]], "relaxed_in": "r²SCAN", "starting_structure": "a calculated one, made by putting other elements into a structure from the Materials Project or the Crystallography Open Database and relaxing it with the learned potential PET-OMat"}, "values": {"conductivity_W_per_m_K": 8.3, "conductivity_by_axis_W_per_m_K": {"a": 8.5, "b": 7.0, "c": 9.3}, "isotopically_pure_conductivity_W_per_m_K": 8.5, "conductivity_in_100_nm_grains_W_per_m_K": 5.1, "conductivity_by_axis_within_one_100_nm_grain_W_per_m_K": {"a": 5.3, "b": 4.2, "c": 5.8}, "frequency_below_which_heat_is_carried_in_100_nm_grains_cm-1": {"50%": 76, "90%": 131}, "percent_of_heat_by_the_lowest_three_branches_in_100_nm_grains": 75, "lattice_thermal_diffusivity_mm2_per_s": 3.5, "isochoric_heat_capacity_MJ_per_m3_K": 2.34, "heat_carriers": {"median_free_path_nm": 54, "median_speed_km_per_s": 2.7, "median_lifetime_ps": 16, "percent_of_heat_capacity_that_carries_half_the_heat": 1.1}, "frequency_below_which_heat_is_carried_cm-1": {"50%": 66, "90%": 116}, "percent_of_heat_by_frequency_cm-1": {"0 to 40": 19, "40 to 60": 27, "60 to 80": 22, "80 to 100": 15, "100 to 120": 8, "120 to 140": 4, "over 140": 5}, "percent_of_heat_by_branch": {"1": 28, "2": 26, "3": 29, "4": 5, "5": 3, "6": 1, "7 to 36": 8}, "modes_that_carry_the_most_heat": [{"branch": 3, "at": "q = (1/9, 0, 1/9)", "equivalent_wavevectors": 4, "frequency_cm-1": 48, "speed_km_per_s": 5.2, "lifetime_ps": 50, "percent_of_heat": 2.9}, {"branch": 3, "at": "q = (0, 1/9, 1/9)", "equivalent_wavevectors": 4, "frequency_cm-1": 47, "speed_km_per_s": 5.1, "lifetime_ps": 48, "percent_of_heat": 2.7}, {"branch": 3, "at": "q = (1/9, 1/9, 0)", "equivalent_wavevectors": 4, "frequency_cm-1": 47, "speed_km_per_s": 5.2, "lifetime_ps": 43, "percent_of_heat": 2.4}, {"branch": 3, "at": "q = (1/9, 1/9, 1/9)", "equivalent_wavevectors": 8, "frequency_cm-1": 56, "speed_km_per_s": 4.9, "lifetime_ps": 21, "percent_of_heat": 1.9}, {"branch": 3, "at": "q = (1/9, 0, 0)", "equivalent_wavevectors": 2, "frequency_cm-1": 36, "speed_km_per_s": 5.7, "lifetime_ps": 48, "percent_of_heat": 1.9}, {"branch": 3, "at": "q = (0, 0, 1/9)", "equivalent_wavevectors": 2, "frequency_cm-1": 37, "speed_km_per_s": 5.8, "lifetime_ps": 38, "percent_of_heat": 1.6}, {"branch": 3, "at": "q = (0, 1/9, 0)", "equivalent_wavevectors": 2, "frequency_cm-1": 36, "speed_km_per_s": 5.7, "lifetime_ps": 30, "percent_of_heat": 1.2}, {"branch": 3, "at": "q = (2/9, 1/9, 1/9)", "equivalent_wavevectors": 8, "frequency_cm-1": 80, "speed_km_per_s": 4.6, "lifetime_ps": 16, "percent_of_heat": 1.1}], "heat_capacity_weighted_anharmonic_linewidth_percent_of_frequency": 1.1, "cubic_forces_at_classical_thermal_displacements_percent_of_harmonic": 21, "four_phonon_percent_of_heat_carrying_phonons_scattering": 6, "tunnelling_percent_of_conductivity": 1}, "ground_state": {"method": "r²SCAN", "program": "dft", "energy_above_hull_meV_per_atom": 0, "magnetic_order": "none"}, "notes_on_the_results": {"notes": ["The conductivity would be 7% higher without four-phonon scattering, and 1% lower in the relaxation-time approximation.", "Our own correction for the longest sound waves, which phono3py's mesh samples poorly, gives 10% of the conductivity.", "By the fitted force constants, the lowest optical mode at Γ is 110 cm⁻¹, moving the atoms mostly along c, with 49% of its kinetic energy on Pd and 42% on Ge; and the lowest mode of the waves that double the cell, at q = (0, 1/2, 0), is 66 cm⁻¹, moving the atoms mostly along c, with 46% of its kinetic energy on Ge and 45% on Pd. A mode can be low because its atoms are heavy, so these shares needn't show which atom is held most loosely.", "A separate calculation of its harmonic spectrum, by frozen waves, found no imaginary mode at its own wavevectors.", "The remaining notes are on the crystal's structure and ground state.", "In r²SCAN, a gap as narrow as this crystal's is often half the real one, or less."]}, "run_times": {"this_property": ["Drawing of randomly displaced supercells: 1 s on 4 vCPUs (AMD EPYC).", "r²SCAN single point, 122 runs: from 14 s (36 atoms, 24 k-points) to 1.9 min (60 atoms, 30 k-points) on 16 vCPUs, summing to 93 min.", "r²SCAN DFPT permittivity and Born charges with their ground state (12 atoms, 200 k-points, 648-point k-mesh for the density and further k-points of its own for the field's response): 2.0 min on 16 vCPUs (Intel Xeon).", "phono3py and FourPhonon, phonon Boltzmann transport with three-phonon scattering and randomly sampled four-phonon processes, after a fit of force constants to given forces (12 atoms, 729 three-phonon q-points): 3.6 min on 16 vCPUs (Intel Xeon).", "Together these used 26 vCPU-hours."]}}